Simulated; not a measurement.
{"formula": "Sr3Ga3Ge2SbO14", "space_group": "P321", "property": "Seebeck coefficient against doping and temperature", "of": {"carriers": "electrons"}, "method": {"name": "Boltzmann equation at a constant relaxation time, on r²SCAN's bands with spin–orbit coupling", "program": "The DFT code and BoltzTraP2 26.3.1"}, "notes": ["BoltzTraP2 interpolated the bands from 51 k-points that symmetry leaves distinct, and misses further points near the edges by about 3 meV.", "Each mass is that of one parabolic band with as many electrons and the same conductivity or Seebeck coefficient.", "The values without an axis are for grains of all orientations side by side.", "While one sign of carrier conducts, the coefficient depends on how the relaxation time changes with energy, and not on its length. The second set of values has scattering in proportion to the density of states, which in doped crystals missed measurements by more, nearly always falling short, and sometimes had the wrong sign.", "The highest power factor is sought among the dopings of 10¹⁷ to 10²¹ per cm³ that give the coefficient the carriers' own sign, and leave the Fermi level within 0.5 eV of the gap.", "Doping only moves the Fermi level in the static crystal's bands, which is crude at 10²¹ per cm³. Phonon drag and polarons are left out, and whether the crystal can be so doped or so heated isn't calculated.", "The remaining notes are on the crystal's structure and ground state.", "The gap in r²SCAN is typically 20 to 30% too narrow, by our tests."], "caution": "Some of these results are doubtful; see the notes after them.", "structure": {"cell": {"a": 8.38, "c": 5.13}, "sites": [["Sr", "3e", 0.4284, 0, 0], ["Ga", "3f", 0.7548, 0, 0.5], ["Ge", "2d", "1/3", "2/3", 0.4715], ["Sb", "1a", 0, 0, 0], ["O", "2d", "1/3", "2/3", 0.8059], ["O", "6g", 0.0897, 0.2187, 0.769], ["O", "6g", 0.16, 0.6974, 0.3239]], "relaxed_in": "r²SCAN", "starting_structure": "a calculated one from the Materials Cloud three-dimensional crystals database, as copied in the data set Massive Atomic Diversity"}, "values": {"net_doping_per_cm3": [1e+18, 1e+19, 1e+20, 1e+21], "seebeck_coefficient_microvolt_per_K": {"300 K": [-372, -185, -55, null], "600 K": [-463, -268, -104, null], "900 K": [-517, -321, -143, null]}, "seebeck_coefficient_with_scattering_by_density_of_states_microvolt_per_K": {"300 K": [-323, -143, -32, null], "600 K": [-412, -220, -67, null], "900 K": [-464, -269, -98, null]}, "seebeck_coefficient_by_axis_microvolt_per_K": {"a": {"300 K": [-372, -185, -55, null], "600 K": [-462, -268, -103, null], "900 K": [-517, -320, -143, null]}, "c": {"300 K": [-372, -185, -55, null], "600 K": [-463, -269, -104, null], "900 K": [-517, -321, -143, null]}}, "conductivity_over_relaxation_time_1e18_per_ohm_m_s": {"300 K": [0.071, 0.7, 6.5, null], "600 K": [0.068, 0.68, 6.4, null], "900 K": [0.066, 0.65, 6.2, null]}, "conductivity_over_relaxation_time_by_axis_1e18_per_ohm_m_s": {"a": {"300 K": [0.07, 0.69, 6.4, null], "600 K": [0.067, 0.67, 6.3, null], "900 K": [0.064, 0.64, 6.1, null]}, "c": {"300 K": [0.073, 0.72, 6.7, null], "600 K": [0.07, 0.7, 6.6, null], "900 K": [0.068, 0.67, 6.4, null]}}, "fermi_level_above_the_conduction_band_bottom_eV": {"300 K": [-0.04, 0.03, 0.19, null], "600 K": [-0.15, -0.02, 0.18, null], "900 K": [-0.27, -0.09, 0.16, null]}, "conductivity_mass_in_electron_masses": {"300 K": [0.4, 0.4, 0.43, null], "600 K": [0.41, 0.42, 0.44, null], "900 K": [0.43, 0.43, 0.45, null]}, "seebeck_mass_in_electron_masses": {"300 K": [0.39, 0.39, 0.4, null], "600 K": [0.39, 0.39, 0.4, null], "900 K": [0.4, 0.4, 0.41, null]}, "highest_power_factor_over_relaxation_time_1e10_W_per_m_K2_s": {"300 K": 2.6, "600 K": 7.1, "900 K": 13}, "doping_at_that_power_factor_per_cm3": {"300 K": 2e+19, "600 K": 6e+19, "900 K": 1e+20}, "seebeck_coefficient_at_that_power_factor_microvolt_per_K": {"300 K": -131, "600 K": -136, "900 K": -136}, "gap_of_these_bands_eV": 3.91}, "ground_state": {"method": "r²SCAN", "program": "dft", "energy_above_hull_meV_per_atom": 0, "magnetic_order": "none"}, "notes_on_the_results": {"notes": ["The bands have a gap of 3.91 eV, against a gap of 3.92 eV without spin–orbit coupling.", "Within 0.3 eV of their bottom, the conduction bands have minima at Γ (one valley).", "A null Seebeck coefficient at one doping is where the Fermi level would lie over 0.5 eV beyond the gap, which wasn't calculated."], "on_the_method": {"known_error": "In our only tests with gaps over 1 eV in r²SCAN, on three oxides and TiCoSb, whose gaps reach 2.2 eV, it fell short of all 14 measured coefficients, typically by a third."}}, "run_times": {"this_property": ["r²SCAN+SOC single point with band energies, 3 runs (23 atoms, 36 k-points): from 39 s (bands at 12 k-points) to 86 s (bands at 52 k-points) on 16 vCPUs (AMD EPYC), summing to 2.9 min.", "BoltzTraP2, band interpolation and Boltzmann transport (23 atoms, 40 bands, 51 irreducible k-points): 7 s on 4 vCPUs (AMD EPYC).", "BoltzTraP2, band interpolation and search for valleys (23 atoms, 40 bands, 51 irreducible k-points): 2 s on 4 vCPUs (AMD EPYC).", "Together these used 47 vCPU-minutes."]}}